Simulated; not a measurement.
{"formula": "Cu", "space_group": "Fm-3m", "property": "relaxed structure and ground state", "method": {"name": "RPBE", "program": "dft", "in_general": "The crystal is relaxed with density functional theory in a plane-wave PAW code, using RPBE, a GGA functional, with spin. DFT starts from a learned potential's guess (PET-MAD or PET-OMat) where that lies near the starting structure, and from the starting structure too where the guess goes far. A few collinear magnetic orders are tried wherever a moment survives, and the relaxation keeps the starting symmetry unless such an order lowers it. All this is at 0 K, for perfectly ordered crystals, without zero-point energy, spin–orbit coupling, a Hubbard U or long-range dispersion forces."}, "structure": {"cell": {"a": 3.672}, "sites": [["Cu", "4a", 0, 0, 0]], "relaxed_in": "RPBE", "starting_structure": "a measured one from the Crystallography Open Database", "before_relaxation": {"space_group": "Fm-3m", "cell": {"a": 3.613}, "sites": [["Cu", "4a", 0, 0, 0]]}}, "values": {"volume_Å3_per_atom": 12.38, "density_g_per_cm3": 8.52, "formation_energy_eV_per_atom": 0.0, "band_gap_eV": 0.0, "magnetic_order": "none"}, "measured": ["Measured at 293 K: a = 3.613 Å (Suh et al., Journal of Materials Science, 1988; COD 9013014). The relaxed volume is 5.0% larger."], "notes_on_the_results": {"notes": ["Relaxed Cu: space group Fm-3m, 1 atom in the primitive cell, 12.38 Å³ per atom, 8.52 g/cm³", "Neighbours: Cu has 12 Cu at 2.60 Å [cuboctahedron].", "Formation energy: 0.000 eV per atom, from fcc Cu (space group Fm-3m).", "Magnetism: no moments. No lower state came from starting with parallel spins.", "Band gap (RPBE): none, so it is a metal. The density of states at the Fermi level, averaged over about 0.1 eV, is 0.31 per eV per atom."]}, "run_times": {"this_calculation": ["RPBE single point, 3 runs (1 atom): from 1 s (9×9×9 k-mesh, spin-polarised) to 2 s (16×16×16 k-mesh, spin-polarised, light settings) on 4 vCPUs (AMD EPYC), summing to 4 s.", "RPBE relaxation, 2 runs (1 atom): 4 s (20×20×20 k-mesh, 8 steps) and 4 s (25×25×25 k-mesh, 4 steps) on 4 vCPUs (AMD EPYC).", "RPBE single point with band energies (1 atom, 15×15×15 k-mesh, bands at 467 k-points): 1 s on 4 vCPUs (AMD EPYC).", "Together these used 52 vCPU-seconds."]}}